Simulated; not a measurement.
{"formula": "Y3Fe5O12", "space_group": "Ia-3d", "property": "relaxed structure and ground state", "method": {"name": "r²SCAN", "program": "dft", "in_general": "The crystal is relaxed with density functional theory in a plane-wave PAW code, using r²SCAN, a meta-GGA functional, with spin. DFT starts from a learned potential's guess (PET-MAD or PET-OMat) where that lies near the starting structure, and from the starting structure too where the guess goes far. A few collinear magnetic orders are tried wherever a moment survives, and the relaxation keeps the starting symmetry unless such an order lowers it. All this is at 0 K, for perfectly ordered crystals, without zero-point energy, spin–orbit coupling, a Hubbard U or long-range dispersion forces."}, "values": {"volume_Å3_per_atom": 11.78, "density_g_per_cm3": 5.2, "formation_energy_eV_per_atom": -2.546, "cohesive_energy_eV_per_atom": 6.04, "band_gap_eV": 1.52, "least_direct_gap_eV": 1.65, "magnetic_order": "ferrimagnetic", "net_spin_moment_μB_per_formula_unit": 5.0, "largest_atomic_spin_moment_μB": 3.83}, "structure": {"cell": {"a": 12.353}, "sites": [["Y", "24c", 0.125, 0, 0.25], ["Fe", "16a", 0, 0, 0], ["Fe", "24d", 0.375, 0, 0.25], ["O", "96h", 0.0273, 0.0566, 0.6505]], "relaxed_in": "r²SCAN", "starting_structure": "a measured one from the Crystallography Open Database", "before_relaxation": {"space_group": "Ia-3d", "cell": {"a": 12.375}, "sites": [["Y", "24c", 0.125, 0, 0.25], ["Fe", "16a", 0, 0, 0], ["Fe", "24d", 0.375, 0, 0.25], ["O", "96h", 0.0269, 0.057, 0.6501]]}}, "measured": ["Measured at an unlisted temperature: a = 12.375 Å (Nakatsuka et al., Acta Crystallographica B, 1995; COD 2101364). The relaxed volume is 0.5% smaller. In the measured cell, the relaxed fractional coordinates put every atom within 0.01 Å of its measured place."], "notes_on_the_results": {"notes": ["Relaxed Y₃Fe₅O₁₂: space group Ia-3d, 80 atoms in the primitive cell, 11.78 Å³ per atom, 5.20 g/cm³", "Neighbours: Y has 8 O (4 at 2.35 and 4 at 2.43 Å). Fe1 has 6 O at 2.01 Å [FeO₆ octahedron, angles 84 to 96°]. Fe2 has 4 O at 1.86 Å [FeO₄ tetrahedron, angles 99 to 115°]. O has 2 Fe at 1.86 and 2.01 Å (126° apart) and 2 Y at 2.35 and 2.43 Å. The shortest Y–Fe distance is 3.09 Å, Fe–Fe 3.45 Å and Y–Y 3.78 Å.", "Formation energy: −2.546 eV per atom, from hcp Y (space group P6_3/mmc, ferromagnetic in r²SCAN, unlike the real metal; the moments lower it by about 40 meV per atom), ferromagnetic bcc Fe (space group Im-3m) and O₂ molecules.", "Magnetism: ferrimagnetic, with a net moment of 5.00 μB per formula unit (μ₀M = 0.247 T). Spins are opposed in all of the Fe1–Fe2 pairs at 3.45 Å and in none of the Fe2–Fe2 pairs at 3.78 Å. The moments within atomic spheres, whose radii are about 0.4 of each atom's shortest bond and so grow with it, are Fe1 −3.83, Fe2 3.56, O 0.08 μB.", "This is the lowest state found from 79 collinear starts. On the structure relaxed from parallel spins, rougher runs with fewer k-points give the states these energies in meV per Fe, by the share of pairs that are opposed: this order (all of Fe1–Fe2 at 3.47 Å, none of Fe2–Fe2 at 3.80 Å and none of Fe1–Fe1 at 5.37 Å), −267; 5/6 of Fe1–Fe2 at 3.47 Å, 1/4 of Fe2–Fe2 at 3.80 Å and 1/4 of Fe1–Fe1 at 5.37 Å, −233; 3/4 of Fe1–Fe2 at 3.47 Å, half of Fe2–Fe2 at 3.80 Å and 5/8 of Fe1–Fe1 at 5.37 Å, −218; parallel, 0. With each relaxed and with the full k-points, this state lies 280 meV per Fe below parallel spins. The list leaves out further states, from −216 up.", "Band gap (r²SCAN): 1.52 eV, from the top of the valence bands at Γ in the majority spin to the bottom of the conduction bands at Γ in the other. The least direct gap within one spin is 1.65 eV, at Γ."]}, "run_times": {"this_calculation": ["The learned potential PET-OMat, first guess at the structure, which DFT may not use (80 atoms): 10 s on 4 vCPUs (Intel Xeon).", "r²SCAN single point, 83 runs: from 16 s (80 atoms, 3×3×3 k-mesh, light settings) to 8.5 min (80 atoms, 3×3×3 k-mesh, spin-polarised, light settings) on 16 vCPUs, summing to 3.4 h.", "r²SCAN relaxation, 2 runs (80 atoms, 3×3×3 k-mesh, spin-polarised): 2.8 min (5 steps) and 3.7 min (6 steps) on 16 vCPUs (AMD EPYC).", "r²SCAN single point with band energies, 3 runs (80 atoms, 4×4×4 k-mesh, spin-polarised): from 89 s (bands at 2 k-points) to 2.3 min (bands at 8 k-points) on 16 vCPUs (AMD EPYC), summing to 5.5 min.", "Together these used 57 vCPU-hours."]}}